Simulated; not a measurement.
{"formula": "PbSe", "space_group": "Fm-3m", "property": "a dopant's or impurity's charge states, levels and formation energy", "of": {"defect": "Na on Pb's site"}, "series": ["Guests on Pb's site in PbSe (Fm-3m)", "Na on Pb's site in different crystals"], "results": {"r²SCAN+rVV10": {"method": {"name": "r²SCAN+rVV10 supercell at one k-point, searched from several starting structures in PBEsol, corrected for its size, and set against HSE06's band edges, with the energies of the states that are stable or nearly so from a larger supercell of 128 atoms at four k-points", "program": "VASP 6.6.1 for the supercells and the alignment of the band edges, and our DFT code for the host's permittivities, gap in HSE06 and competing phases, with our own scripts for the search, the relaxations and the size correction", "known_error": "As it's run here, 23 levels of single acceptors were 0.20 eV from measured ones on average, or 48% of their mean depth, and mostly too deep. It gave no value for 1 more, which may be the harder ones. For impurities of all sorts it missed our pass mark in Ge, since it lacked over a fifth of the levels and it often mistook the change from one guest to another: 29 levels were 24% of the gap off on average, and mostly too high. The tests of the method as it's run here weren't blind: the calculation, and our rules for which values count, were refined after results on those cases had been seen, though nothing was fitted to them. With earlier builds and no larger supercell, a blind test missed our pass mark on 15 acceptors, whose depths were 0.20 eV from measured ones on average (75% of the mean depth), and mostly too large. Formation energies were checked only for 8 interstitial 3d metals in Si, and were 0.43 eV (16%) from measured ones on average, and mostly too low.", "formation_energies": "They are VASP's, all raised by 0.02 eV, which is our DFT code's difference from it on single points at a charge of −1, each with its own elements. That is because VASP's PAW files here are lighter."}, "values": {"host_band_gap_in_HSE06_eV": 0.72, "stable_charges": [0, -1], "transition_levels": [{"charges": "0/-1", "rests_on": "a hydrogen-like model with r²SCAN's band mass", "above_valence_band_eV": 0.0, "below_conduction_band_eV": 0.72, "kind": "shallow acceptor"}], "formation_energy_with_fermi_level_at_valence_band_top_eV": {"0": -0.13, "-1": -0.13}, "formation_energy_with_fermi_level_in_mid_gap_eV": -0.49, "growth_for_these_energies": {"favours_the_defect": "most", "chemical_potentials_from_elements_at_0_K_eV": {"Na": -1.78, "Pb": -1.14}, "in_equilibrium_with": ["solid Na₂Se₂ from the Materials Project"]}}, "bader_charges": {"method": "Bader's partition of r²SCAN+rVV10's density in our DFT code, on VASP's structures and spins, in units of e. They are usually much smaller than formal charges.", "by_the_cell's_charge": {"−1": {"guest": 0.85, "atom_that_it_replaces": 0.96, "nearest_neighbours": [{"element": "Se", "count": 6, "mean_charge": -1.01, "in_the_perfect_crystal": -0.96}]}}}, "second_code": {"method": "Our DFT code repeated the stable states in r²SCAN+rVV10 as single points on VASP's structures and spins, with its own PAW files and its own energies of the elements. It then searched each for a lower electronic state, with the spin free and the atoms held. The structures, the band edges, any change in a larger supercell and any hydrogen-like estimate are taken from the first calculation, so those aren't checked.", "formation_energy_from_the_elements_in_mid_gap": {"VASP_eV": -1.16, "dft_eV": -1.13, "difference_as_percent": 1.8}, "search_by_charge": {"−1": "It found no state more than 0.05 eV lower."}}}, "HSE06": {"method": {"name": "HSE06 supercell at one k-point, with the atoms relaxed from where r²SCAN+rVV10 left them after a search in PBEsol, and corrected for its size, with r²SCAN+rVV10's changes of energy in a larger supercell of 128 atoms at four k-points", "program": "Our DFT code, after the semilocal runs in VASP 6.6.1, with our own scripts for the search, the relaxations and the size correction", "known_error": "As it's run here, 22 levels of single acceptors were 0.12 eV from measured ones on average, or 29% of their mean depth. It gave no value for 2 more, which may be the harder ones. For impurities of all sorts it missed our pass mark in Ge, since it lacked over a fifth of the levels and it often mistook the change from one guest to another: 30 levels were 24% of the gap off on average, and mostly too high. The tests of the method as it's run here weren't blind: the calculation, and our rules for which values count, were refined after results on those cases had been seen, though nothing was fitted to them."}, "values": {"host_band_gap_eV": 0.72, "stable_charges": [0, -1], "transition_levels": [{"charges": "0/-1", "rests_on": "a hydrogen-like model with r²SCAN's band mass", "above_valence_band_eV": 0.0, "below_conduction_band_eV": 0.72, "kind": "shallow acceptor"}]}}, "DD-RSH-CAM": {"method": {"name": "DD-RSH-CAM supercell at one k-point, with the atoms relaxed from where r²SCAN+rVV10 left them after a search in PBEsol, and corrected for its size, with r²SCAN+rVV10's changes of energy in a larger supercell of 128 atoms at four k-points", "program": "Our DFT code, after the semilocal runs in VASP 6.6.1, with our own scripts for the search, the relaxations and the size correction", "known_error": "As it's run here, 20 levels of single acceptors were 0.53 eV from measured ones on average, or 122% of their mean depth, and mostly too deep. We count that as a miss. It gave no value for 4 more, which may be the harder ones. For impurities of all sorts it missed our pass mark in Ge, since it lacked over a fifth of the levels and it often mistook the change from one guest to another: 30 levels were 23% of the gap off on average, and mostly too high. The tests of the method as it's run here weren't blind: the calculation, and our rules for which values count, were refined after results on those cases had been seen, though nothing was fitted to them."}, "values": {"host_band_gap_eV": 0.54, "stable_charges": [0, -1], "transition_levels": [{"charges": "0/-1", "rests_on": "a hydrogen-like model with r²SCAN's band mass", "above_valence_band_eV": 0.0, "below_conduction_band_eV": 0.54, "kind": "shallow acceptor"}]}}}, "agreement": "The functionals r²SCAN+rVV10, HSE06 and DD-RSH-CAM agree that this defect can turn negative (an acceptor level), and that it is stable at a charge of 0 and −1. A level counts here however deep it is, and needn't dope the crystal. The one level that can be compared is (0/−1): r²SCAN+rVV10, HSE06 and DD-RSH-CAM make it shallow by the same hydrogen-like model, and differ by under 1% of the gap. These results aren't independent: the hybrids start from r²SCAN+rVV10's structures and spins, or from each other's, and try no other charge, and r²SCAN+rVV10 takes HSE06's band edges.", "formation_energy_from_the_elements_in_mid_gap": {"about": "The guest comes from its element at 0 K, and any atom that it replaces returns to its own, so no compound limits their chemical potentials. The Fermi level is in the middle of HSE06's gap, and each method has its own lowest charge there. The elements have r²SCAN's structures and magnetic orders in each method, but for weak moments and moves worth under 0.05 eV, and any change that r²SCAN found in a larger supercell is added in each. Unless it's noted otherwise, the r²SCAN and rev-vdW-DF2 values are VASP's, shifted by our DFT code's difference from it on single points in r²SCAN. The HSE06 value comes from the same code and supercells as its levels, with no dispersion forces. The rev-vdW-DF2 value comes from single points in VASP on r²SCAN's structures and spins, at each charge within 0.5 eV of the lowest in r²SCAN. HSE06's and rev-vdW-DF2's formation energies haven't been checked against measurements.", "r²SCAN+rVV10": {"program": "VASP, shifted towards our DFT code", "charge": -1, "energy_eV": -1.13}, "HSE06": {"program": "our DFT code", "charge": -1, "energy_eV": -1.12, "by_charge_with_fermi_level_at_valence_band_top_eV": {"−1": -0.76}}, "rev-vdW-DF2": {"program": "VASP, shifted towards our DFT code", "charge": -1, "energy_eV": -1.0}, "agreement": {"on_the_sign": "they agree", "spread_eV": 0.13, "spread_as_percent_of_the_mean_size": 12}}, "explaining_quantities": {"about": "These are for the first supercell, and the charges that came out stable, except those whose energy is only an estimate. Each functional relaxes from the last one's structure, and stops once it's predicted to gain under 8 meV more (16 in r²SCAN, after its first step), so distances may be a few hundredths of an Å off its own minimum, or still the last one's. One k-point can split bonds that should be equal, by as much as 6% for a soft centre in a narrow gap, and so a splitting of that size doesn't show a real distortion. A guest's move off its site may be false too. Orbitals are Kohn–Sham ones at the supercell's one k-point, which misses the band edges, and count from that functional's own valence-band top with no correction for the cell's charge, so they aren't transition levels. The nearest atoms needn't all be bonded.", "host_band_edges_on_r²SCAN+rVV10's_structure_with_the_mean_potentials_aligned": {"r²SCAN+rVV10": {"valence_band_top_eV": 0.0, "conduction_band_bottom_eV": 0.57}, "HSE06": {"valence_band_top_eV": -0.12, "conduction_band_bottom_eV": 0.6}}, "host_static_permittivity_in_r²SCAN_principal_values": [215.4, 215.4, 215.4], "r²SCAN+rVV10": {"moments_and_shares": "within VASP's atomic spheres", "nearest_atoms_of_the_replaced_atom_Å": {"Se": [3.07, 3.07, 3.07, 3.07, 3.07, 3.07]}, "by_charge": {"-1": {"nearest_atoms_Å": {"Se": [3.04, 3.04, 3.05, 3.05, 3.06, 3.05]}, "guest_off_its_site_Å": 0.01, "largest_move_of_a_host_atom_Å": 0.05, "the_cell's_moment_μB": 0, "highest_filled_orbital": {"eV": -0.33, "percent_on_the_guest": 0}, "lowest_empty_orbital": {"eV": 0.92, "percent_on_the_guest": 0}}}}, "HSE06": {"moments_and_shares": "Hirshfeld's and Voronoi's, in our DFT code", "nearest_atoms_of_the_replaced_atom_Å": {"Se": [3.07, 3.07, 3.07, 3.07, 3.07, 3.07]}, "by_charge": {"-1": {"nearest_atoms_Å": {"Se": [3.07, 3.08, 3.08, 3.08, 3.08, 3.08]}, "guest_off_its_site_Å": 0.0, "largest_move_of_a_host_atom_Å": 0.05, "the_cell's_moment_μB": 0, "highest_filled_orbital": {"eV": -0.38, "percent_on_the_guest": 0}, "lowest_empty_orbital": {"eV": 1.1, "percent_on_the_guest": 0}}}}, "DD-RSH-CAM": {"moments_and_shares": "Hirshfeld's and Voronoi's, in our DFT code", "nearest_atoms_of_the_replaced_atom_Å": {"Se": [3.07, 3.07, 3.07, 3.07, 3.07, 3.07]}, "by_charge": {"-1": {"nearest_atoms_Å": {"Se": [3.07, 3.07, 3.07, 3.07, 3.08, 3.07]}, "guest_off_its_site_Å": 0.01, "largest_move_of_a_host_atom_Å": 0.05, "the_cell's_moment_μB": 0, "highest_filled_orbital": {"eV": -0.4, "percent_on_the_guest": 0}, "lowest_empty_orbital": {"eV": 0.92, "percent_on_the_guest": 0}}}}}, "structure": {"host": {"relaxed_in": "r²SCAN+rVV10", "relaxed_by": "our DFT code", "cell": {"a": 6.141}, "sites": [["Pb", "4a", 0, 0, 0], ["Se", "4b", 0.5, 0.5, 0.5]], "starting_structure": "a measured one from the Crystallography Open Database"}, "defect_in_r²SCAN+rVV10": {"supercell_vectors_Å": [[9.211, 0.0, -9.211], [0.0, 9.211, -9.211], [9.211, 9.211, 0.0]], "the_16_nearest_atoms_from_the_guest_by_charge_Å": {"-1": [["Se", 0.0, 0.0, -3.04], ["Se", 3.04, 0.0, 0.01], ["Se", -3.05, 0.0, 0.01], ["Se", -0.01, -3.05, 0.01], ["Se", -0.01, 0.0, 3.06], ["Se", 0.0, 3.05, 0.01], ["Pb", 3.03, 0.0, -3.03], ["Pb", 3.03, -3.05, 0.0], ["Pb", -0.01, 3.05, -3.04], ["Pb", -0.02, -3.05, 3.04], ["Pb", 3.04, 3.05, 0.0], ["Pb", -3.05, 3.04, 0.01], ["Pb", -3.05, -3.04, 0.01], ["Pb", -0.01, -3.05, -3.04], ["Pb", -0.02, 3.05, 3.05], ["Pb", -3.05, 0.0, 3.05]]}}}, "notes": {"on all the methods": ["Charges from +1 to −1 were calculated, in a supercell of 54 atoms whose images lie 13.0 Å apart. There, at one mean-value k-point, away from Γ, VASP relaxed 14 defect structures with PBEsol, and then, with r²SCAN+rVV10, the best at each charge that the defect held. A relaxation stops, often at its first step in the second functional, once it is predicted to gain under 4 meV more in the first or 8 meV in the second (16 after its first step), and that gain is counted. One that runs out of steps may have up to 50 meV left. The size correction (after Kumagai and Oba) uses a static permittivity of over 200. Of the structures in PBEsol, 4 began from random distortions, at a charge of −1. Where PBEsol left other forms near the best there, the lowest few were relaxed in r²SCAN+rVV10 too. That stage found no clearly lower state that is counted. Since the first supercell's size can decide between close structures, one more of them, at a charge of −1, was relaxed in r²SCAN+rVV10 in a larger one too. No clearly lower state came of that.", "Only the nearest neighbours are listed, so longer bonds may be left out.", "Every value leaves out spin–orbit coupling, which in r²SCAN+rVV10 narrows the host's gap by 0.54 eV (95%).", "The host was relaxed with its symmetry kept. On a coarser k-mesh that both codes took, VASP's gap with the supercell's PAW files differs from our DFT code's in HSE06 by +0.020 eV (+2.7%), and in DD-RSH-CAM by +0.061 eV (+11.4%). The conduction-band bottom is set by our DFT code's gap, so depths below it from VASP's cells would change by as much against VASP's own.", "DD-RSH-CAM's share of exact exchange comes from the electronic permittivity in r²SCAN, and wasn't made self-consistent. Fitted to the screening in the random-phase approximation on r²SCAN's bands, its inverse range is 1.19 Å⁻¹.", "Spin–orbit coupling closes the host's gap in r²SCAN, or nearly does, and may invert its bands, so that gap's change may understate how far the edges move.", "The search can still miss a lower structure. In 91 settled defects of a random sample, twelve further random starting structures at each charge that they held lowered the least energy at some Fermi level by over 0.1 eV in 11, in r²SCAN's first supercell. The median of those falls was 0.4 eV (17% of the gap), and the largest 1.9 eV. Counting unstable charges too, 27 of 424 states fell by over 0.1 eV. This record's values include no such further random structures.", "To scale any error here, 0.1 eV is 14% of this crystal's gap in HSE06. The tests and other runs of ours that the methods' notes cite mostly used earlier builds of the programs."], "on r²SCAN+rVV10": ["Its formation energy is below zero at every Fermi level, so either the crystal takes up this defect in bulk, or a competing phase that would limit it isn't listed.", "Aligned by the mean electrostatic potential, HSE06's valence-band top lies 0.12 eV below r²SCAN+rVV10's, and its conduction-band bottom 0.03 eV above r²SCAN+rVV10's, whose gap is 0.57 eV with the supercell's settings. Unless it is said below, a deep level stays put while those edges move, so its depth changes by that edge's shift.", "With r²SCAN+rVV10, VASP also relaxed the states that are stable or nearly so in a larger supercell, of 128 atoms whose images lie 17.4 Å apart, and corrected them likewise. That changed their energies by +0.09 eV at −1. In that cell they and the perfect crystal were last relaxed with four k-points in place of one, which by itself changed their energies by up to 0.02 eV. The results include those changes, while the structures are the first cell's. Any other charge takes the change of the nearest one that was repeated. Counting from the valence-band top, the first cell alone gave (0/−1) shallow, under 0.01 eV from the valence-band top by a hydrogen-like model.", "The level (0/−1) is shallow: no deeper state of its hole was found by a search that began in PBEsol, and a hydrogen-like model with a calculated band mass of 0.15 free-electron masses binds it by under 0.01 eV.", "At a charge of −1, it has 6 Se at 3.05 Å, where Pb had 6 Se at 3.07 Å.", "With the Fermi level at the valence-band top, the formation energy is 1.31 eV at a charge of +1. By these runs that charge is never stable, and in a larger cell the defect may not keep it.", "The chemical potentials rest on energies at 0 K in r²SCAN+rVV10, by our DFT code, of the elements, the host and any competing phases, each relaxed within its symmetry and searched for lower magnetic states in small cells. Those phases were picked from lists of known and predicted crystals by earlier calculations and learned potentials' estimates, so one may have been missed. Unmeasured cells that seem to be only the host with a little of the guest weren't counted.", "The formation energy depends only on the difference between the two chemical potentials, and other pairs may give the same."], "on HSE06": ["Our DFT code then relaxed the perfect cell and three of the defect's structures in HSE06, on the same lattice but without dispersion forces. The perfect cell's atoms hardly moved. The valence-band top is the perfect cell's highest level, moved by HSE06's step from its k-point to the true top, and the gap of 0.7 eV is HSE06's by our DFT code.", "At each structure's end our DFT code searched for a lower electronic state, with the net spin free. The atoms were held in that search, so it can miss a state that is lower only once they have moved. For the states that count it found none more than 0.03 eV lower.", "With r²SCAN+rVV10, VASP also relaxed the states that are stable or nearly so in a larger supercell, of 128 atoms whose images lie 17.4 Å apart, and corrected them likewise. That changed their energies by +0.09 eV at −1. In that cell they and the perfect crystal were last relaxed with four k-points in place of one, which by itself changed their energies by up to 0.02 eV. HSE06 wasn't run in that cell, and its energies at those charges are given the same changes. Any other charge takes the change of the nearest one that was repeated.", "As the Fermi level rises through the gap, the defect's charge goes from 0 to −1. (0/−1) is shallow: no deeper state of its hole was found, and a hydrogen-like model with a calculated band mass of 0.15 free-electron masses binds it by under 0.01 eV. No positive state was found to be stable in the gap.", "Counting from the valence-band top, the study from r²SCAN+rVV10's energies, in the same gap, has (0/−1) shallow, under 0.01 eV from the valence-band top by a hydrogen-like model.", "At a charge of −1, it has 6 Se at 3.08 Å, where Pb had 6 Se at 3.07 Å.", "In HSE06 some of the charge is in a band at a charge of 0, so that state is left out.", "The defect's own relaxation in HSE06 gained 0.03 eV at +1 and 0.01 eV at −1.", "These further numbers aren't settled. A state at a charge of 0 isn't counted, since some of the charge is in a band. If it is counted, then by HSE06's own states, at +1, 0 and −1, (0/−1) lies 0.26 eV inside the valence band. The energy of so spread a hole depends on the cell. At its one k-point, the perfect crystal's highest filled level lies 0.39 eV below the valence-band top, and the hole gains up to 0.08 eV by exchange with itself.", "A shallow level's depth isn't the hybrid's own, since the model takes the mass and permittivity that the study in r²SCAN used."], "on DD-RSH-CAM": ["Our DFT code then relaxed the perfect cell and three of the defect's structures in DD-RSH-CAM, on the same lattice but without dispersion forces. The perfect cell's atoms hardly moved. The valence-band top is the perfect cell's highest level, moved by DD-RSH-CAM's step from its k-point to the true top, and the gap of 0.5 eV is DD-RSH-CAM's by our DFT code. DD-RSH-CAM's share of exact exchange falls from 100% at short range to 6% at long range, which is the inverse of the crystal's electronic permittivity, and is half way between at 0.4 Å.", "At each structure's end our DFT code searched for a lower electronic state, with the net spin free. The atoms were held in that search, so it can miss a state that is lower only once they have moved. For the states that count it found none more than 0.03 eV lower.", "With r²SCAN+rVV10, VASP also relaxed the states that are stable or nearly so in a larger supercell, of 128 atoms whose images lie 17.4 Å apart, and corrected them likewise. That changed their energies by +0.09 eV at −1. In that cell they and the perfect crystal were last relaxed with four k-points in place of one, which by itself changed their energies by up to 0.02 eV. DD-RSH-CAM wasn't run in that cell, and its energies at those charges are given the same changes. Any other charge takes the change of the nearest one that was repeated.", "As the Fermi level rises through the gap, the defect's charge goes from 0 to −1. (0/−1) is shallow: no deeper state of its hole was found, and a hydrogen-like model with a calculated band mass of 0.15 free-electron masses binds it by under 0.01 eV. No positive state was found to be stable in the gap.", "Counting from the valence-band top, the study from r²SCAN+rVV10's energies, in HSE06's gap of 0.7 eV, has (0/−1) shallow, under 0.01 eV from the valence-band top by a hydrogen-like model.", "At a charge of −1, it has 6 Se at 3.07 Å, where Pb had 6 Se at 3.07 Å.", "In DD-RSH-CAM some of the charge is in a band at a charge of 0, so that state is left out.", "The defect's own relaxation in DD-RSH-CAM gained 0.01 eV at +1 and 0.01 eV at −1.", "These further numbers aren't settled. A state at a charge of 0 isn't counted, since some of the charge is in a band. If it is counted, then by DD-RSH-CAM's own states, at +1, 0 and −1, (0/−1) lies 0.28 eV inside the valence band. The energy of so spread a hole depends on the cell. At its one k-point, the perfect crystal's highest filled level lies 0.41 eV below the valence-band top, and the hole gains up to 0.10 eV by exchange with itself.", "A shallow level's depth isn't the hybrid's own, since the model takes the mass and permittivity that the study in r²SCAN used."]}, "run_times": ["HSE06 single point, with a search for lower states, in our DFT code (54 atoms): 208 s on 8 vCPUs (AMD EPYC).", "HSE06 relaxation, with a search for lower states, in our DFT code, 4 runs (54 atoms): 107 to 1,463 s each on 8 vCPUs (AMD EPYC, Intel Xeon).", "HSE06 band edges of the host in our DFT code (2 atoms): 6 s on 16 vCPUs (AMD EPYC).", "DD-RSH-CAM single point, with a search for lower states, in our DFT code (54 atoms): 393 s on 8 vCPUs (AMD EPYC).", "DD-RSH-CAM relaxation, with a search for lower states, in our DFT code, 4 runs (54 atoms): 129 to 2,956 s each on 8 vCPUs (AMD EPYC, Intel Xeon).", "DD-RSH-CAM band edges of the host in our DFT code (2 atoms): 6 s on 16 vCPUs (AMD EPYC).", "HSE06 single point of a reference in our DFT code, 2 runs (1 atoms): 14 to 15 s each on 8 vCPUs (AMD EPYC).", "r²SCAN+rVV10 single point, with a search for lower states, in our DFT code, 2 runs (54 atoms): 60 to 96 s each on 8 vCPUs (AMD EPYC, Intel Xeon).", "r²SCAN+rVV10 single point of a reference in our DFT code, 2 runs (1 atoms): 4 to 5 s each on 8 vCPUs (AMD EPYC, Intel Xeon)."]}